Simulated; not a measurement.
{"formula": "Nb3C2P", "space_group": "P6_3/mmc", "property": "electric field gradients and quadrupole couplings", "method": {"name": "r²SCAN", "program": "dft", "known_error": "In our tests on 74 crystals, 83 quadrupole couplings of various elements lay typically 10% from the measured ones, and within 25% four times in five, though small ones can be far off."}, "notes": ["The gradients are for atoms at rest. Vzz is the tensor's principal value of largest size. A coupling is the size of eQVzz/h, for the isotope's tabulated quadrupole moment Q (Stone, IAEA, INDC(NDS)-0833, 2021). A site's number counts its element's sites in the structure's order."], "caution": "Some of these results are doubtful; see the notes after them.", "values": {"sites": {"Nb1": {"Vzz_1e21_V_per_m2": -0.05, "asymmetry": 0.0, "Vzz_axis": "along c", "isotope": "93Nb", "quadrupole_coupling_size_MHz": 0.365, "highest_NQR_line_MHz": 0.061}, "Nb2": {"Vzz_1e21_V_per_m2": 0.0}, "C": {"Vzz_1e21_V_per_m2": -0.03}, "P": {"Vzz_1e21_V_per_m2": -1.36, "asymmetry": 0.0}}}, "structure": {"cell": {"a": 3.222, "c": 17.014}, "sites": [["Nb", "2a", 0, 0, 0], ["Nb", "4f", "1/3", "2/3", 0.1476], ["C", "4f", "1/3", "2/3", 0.5753], ["P", "2b", 0, 0, 0.25]], "relaxed_in": "r²SCAN", "starting_structure": "a calculated one from the Open Quantum Materials Database"}, "ground_state": {"method": "r²SCAN", "program": "dft", "energy_above_hull_meV_per_atom": 55, "magnetic_order": "none"}, "notes_on_the_results": {"notes": ["At Nb1, a coarser mesh of k-points changes the gradient by 15%.", "By Löwdin's projections, Nb1's d orbitals hold 3.91 electrons, and dxy + dx²−y² − (dxz + dyz)/2 − dz² is +0.03, with z along the axis of Vzz. These counts move charge from anions to cations, so they compare only between sites with like neighbours, and to about 0.03 electron. A positive imbalance makes Vzz more positive, but uneven p orbitals, which aren't counted, often outweigh it.", "At Nb2, Vzz is under 0.005 in size, and is counted as zero.", "At C and P, a coarser mesh of k-points may change the gradient by up to a quarter, or by 0.04 × 10²¹ V/m² where it is small.", "At C the asymmetry comes out as 0.00. Only Vzz is given as a value, and it shows only that the gradient is near zero, since in a metal so small a one may be mostly the k-mesh's noise."]}, "run_times": {"this_property": ["r²SCAN single point with electric field gradients (12 atoms, 1,600 k-points): 7 s on 16 vCPUs (AMD EPYC).", "r²SCAN single point with electric field gradients (12 atoms, 675 k-points): 9 s on 4 vCPUs (AMD EPYC).", "r²SCAN single point (12 atoms, 675 k-points): 12 s on 4 vCPUs (AMD EPYC).", "Together these used 3.3 vCPU-minutes."]}}